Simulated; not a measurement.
{"material": "Sr(111) on Ta₂O₅(100) (B-type pentoxide structure)", "family": "metal films on ceramics with which they would react", "design": {"metal": "Sr(111)", "substrate": "Ta2O5(100)"}, "interface": "Sr(111) on Ta₂O₅(100) (B-type pentoxide structure)", "metal_structure": "fcc", "model": "A clean film on a clean face, at 0 K. It is strained to a common cell with at least six of its atoms to a layer, and never to a smaller one or a multiple of that, even where the two lattices match, so it usually meets the face at many different sites. The work of adhesion is the work to part them, or twice the metal's surface energy if that is less. The contact angle follows from it by the Young–Dupré equation.", "method": "r²SCAN+rVV10 with PAW at 450 eV, in the DFT code. The learned potential PET-MAD searched for the face's reconstruction and the film's placing, and DFT relaxed the lowest that it found, with the ceramic's lower half held and the film's outer layers rigid. There is no dipole correction. Each material's crystal and surface energy, and an insulator's band edges, were calculated once beforehand, and aren't among this design's timed runs.", "check_against_measurements": {"summary": "This method failed its check. On 45 pairs that would react, changes in the work of adhesion were 1.3 J/m² from those of liquid drops, mostly read at second hand, where 0.45 was allowed and predicting none gives 0.94. Under half of the large changes had the right sign. The drops' works were divided by 0.78, for temperature. A real drop lies on the products of its reaction, while this film lies on the unreacted crystal. The angle was not scored, and the height and any barrier are unchecked.", "properties": {}}, "warnings": ["A barrier below about 1 eV may be no barrier at all, since r²SCAN's Fermi level stops near its own conduction edge, which lies up to 0.8 eV below HSE06's.", "There is no Hubbard U, and no spin unless the metal is a magnet, so electrons that pass to the oxide's cations are poorly described."], "caution": "Some of these results are doubtful; see the notes after them.", "work_of_adhesion_J_per_m2": 0.86, "work_to_part_J_per_m2": 1.61, "work_to_part_before_sides_relax_J_per_m2": 2.3, "work_to_part_by_PET_MAD_J_per_m2": 1.29, "given_back_as_sides_relax_J_per_m2": {"film": 0.3, "ceramic": 0.39}, "contact_angle_degrees": 0, "metal_surface_energy_J_per_m2": 0.43, "ceramic_surface_energy_mean_of_both_faces_J_per_m2": 1.26, "first_layer_above_highest_ceramic_atom_angstrom": 1.6, "first_layer_to_nearest_ceramic_atom": {"Sr–O": {"least_angstrom": 2.36, "mean_angstrom": 2.43, "film_atoms": 7, "film_atoms_near_the_least": 7, "near_means_within_angstrom": 0.35}, "Sr–Ta": {"least_angstrom": 3.39, "mean_angstrom": 3.45, "film_atoms": 7, "film_atoms_near_the_least": 7, "near_means_within_angstrom": 0.35}}, "in_the_top_angstrom_of_a_cell_of_the_bare_face": "4 O and 2 Ta", "area_angstrom2": 106.8, "film_principal_strains": [-0.0139, -0.0285], "angle_as_laid_between_film_shortest_in_plane_bond_and_face_shortest_repeat_degrees": 10.7, "k_mesh": [3, 3, 1], "electron_barrier_with_HSE06_edges_eV": 0.43, "ceramic_HSE06_gap_on_its_mesh_eV": 4.79, "barrier_range_over_the_middle_atoms_eV": 0.36, "barrier_definition": "The bulk's HSE06 conduction edge, lined up on the electrostatic potential at the slab's middle atoms, less the slab's r²SCAN+rVV10 Fermi level. The range is the span of those atoms' line-ups. That span is between single sites of a thin, relaxed slab, and isn't the mean's error. In 173 test designs the innermost atoms alone moved the mean by at most about 0.25 eV.", "bulk_HSE06_and_r2SCAN_edges_seconds_on_16_CPUs": 100, "crystals": ["Ta₂O₅ is indexed in C2/c, with a = 12.782 Å, b = 4.846 Å, c = 5.512 Å, β = 104.2°, as DFT relaxed it. It started from the Crystallography Open Database's entry 1528678, of Nb2O5, which PET-MAD relaxed first."], "structure_relaxed_by_PET_MAD": {"cell_angstrom": [[0.0, 11.024, 0.0], [-9.691, -5.512, 0.0], [0.0, 0.0, 34.876]], "elements": ["O", "O", "O", "O", "O", "O", "O", "O", "Ta", "Ta", "Ta", "Ta", "Ta", "Ta", "Ta", "Ta", "O", "O", "O", "O", "O", "O", "O", "O", "O", "O", "O", "O", "O", "O", "O", "O", "O", "O", "O", "O", "O", "O", "O", "O", "Ta", "Ta", "Ta", "Ta", "Ta", "Ta", "Ta", "Ta", "O", "O", "O", "O", "O", "O", "O", "O", "O", "O", "O", "O", "O", "O", "O", "O", "Ta", "Ta", "Ta", "Ta", "Ta", "Ta", "Ta", "Ta", "O", "O", "O", "O", "O", "O", "O", "O", "O", "O", "O", "O", "O", "O", "O", "O", "O", "O", "O", "O", "O", "O", "O", "O", "Ta", "Ta", "Ta", "Ta", "Ta", "Ta", "Ta", "Ta", "O", "O", "O", "O", "O", "O", "O", "O", "Sr", "Sr", "Sr", "Sr", "Sr", "Sr", "Sr", "Sr", "Sr", "Sr", "Sr", "Sr", "Sr", "Sr", "Sr", "Sr", "Sr", "Sr", "Sr", "Sr", "Sr", "Sr", "Sr", "Sr", "Sr", "Sr", "Sr", "Sr"], "positions_angstrom": [[-4.699, 0.429, 5.5], [-4.699, 5.942, 5.5], [-9.545, -5.083, 5.5], [-9.545, 0.429, 5.5], [-0.143, 3.185, 5.5], [-0.143, 8.697, 5.5], [-4.989, -2.327, 5.5], [-4.989, 3.185, 5.5], [-3.766, 4.433, 6.303], [-3.766, -1.079, 6.303], [-8.612, -1.079, 6.303], [-8.612, 4.433, 6.303], [-1.078, 1.677, 6.302], [-1.078, 7.189, 6.302], [-5.924, 7.189, 6.302], [-5.924, 1.677, 6.302], [-2.555, 2.927, 6.341], [-2.555, 8.439, 6.341], [-7.401, -2.585, 6.341], [-7.401, 2.927, 6.341], [-2.287, 5.682, 6.339], [-2.287, 0.17, 6.339], [-7.133, 0.17, 6.339], [-7.133, 5.682, 6.339], [-4.359, 4.53, 8.094], [-4.359, -0.983, 8.094], [-9.205, -0.983, 8.094], [-9.205, 4.53, 8.094], [-0.487, 1.773, 8.094], [-0.487, 7.285, 8.094], [-5.333, 7.285, 8.094], [-5.333, 1.773, 8.094], [-2.145, 3.645, 9.439], [-2.145, 9.157, 9.439], [-6.991, -1.868, 9.439], [-6.991, 3.645, 9.439], [-2.701, 0.889, 9.439], [-2.701, 6.401, 9.439], [-7.547, 6.401, 9.439], [-7.547, 0.889, 9.439], [-1.196, 2.117, 9.828], [-1.196, 7.629, 9.828], [-6.042, -3.396, 9.828], [-6.042, 2.117, 9.828], [-3.649, 4.873, 9.827], [-3.649, -0.64, 9.827], [-8.495, -0.64, 9.827], [-8.495, 4.873, 9.827], [-0.35, 0.32, 10.637], [-0.35, 5.832, 10.637], [-5.196, 5.832, 10.637], [-5.196, 0.32, 10.637], [-4.496, 3.076, 10.637], [-4.496, -2.436, 10.637], [-9.341, -2.436, 10.637], [-9.341, 3.076, 10.637], [-2.07, 2.002, 11.789], [-2.074, 7.51, 11.782], [-6.921, -3.514, 11.792], [-6.92, 2.004, 11.797], [-2.766, 4.756, 11.786], [-2.767, -0.759, 11.778], [-7.616, -0.751, 11.787], [-7.621, 4.765, 11.802], [-1.207, 0.184, 12.499], [-1.202, 5.699, 12.503], [-6.061, 5.708, 12.55], [-6.059, 0.197, 12.539], [-3.64, 2.948, 12.519], [-3.646, 8.456, 12.499], [-8.492, -2.568, 12.496], [-8.482, 2.952, 12.53], [-0.27, 4.19, 13.007], [-0.277, 9.698, 12.991], [-5.111, -1.319, 12.99], [-5.128, 4.186, 12.981], [-4.569, 1.431, 12.987], [-4.569, 6.944, 12.988], [-9.414, -4.081, 12.991], [-9.415, 1.434, 12.989], [-2.945, 3.324, 14.319], [-2.883, 8.797, 14.293], [-7.702, -2.187, 14.277], [-7.796, 3.302, 14.357], [-1.968, 0.506, 14.284], [-1.943, 6.091, 14.29], [-6.707, 6.05, 14.388], [-6.763, 0.557, 14.344], [-4.625, 5.057, 16.248], [-4.677, -0.508, 16.016], [-9.462, -0.454, 16.123], [-9.502, 5.026, 16.222], [-0.148, 2.249, 15.931], [-0.203, 7.805, 16.226], [-5.043, 7.836, 16.218], [-5.08, 2.322, 16.106], [-3.506, 3.446, 16.09], [-3.507, 8.988, 16.014], [-8.37, -2.058, 15.983], [-8.367, 3.452, 16.111], [-1.3, 0.708, 15.998], [-1.323, 6.214, 16.026], [-6.121, 6.216, 16.154], [-6.133, 0.715, 16.095], [-2.591, 1.888, 16.855], [-2.621, 7.413, 16.976], [-7.461, -3.515, 17.007], [-7.464, 1.896, 17.063], [-2.19, 4.683, 16.89], [-2.288, -0.809, 16.969], [-7.112, -0.846, 17.007], [-7.112, 4.701, 17.058], [-8.678, 11.294, 18.585], [-8.534, 6.19, 18.674], [-6.266, 14.202, 18.782], [-12.762, 6.49, 18.969], [-10.959, 14.278, 18.617], [-15.535, 3.34, 18.591], [-13.106, 11.244, 18.696], [-9.049, 13.064, 22.38], [-7.719, 9.054, 22.346], [-6.229, 16.235, 22.35], [-11.77, 9.794, 22.272], [-10.448, 5.904, 22.433], [-14.709, 6.684, 22.416], [-13.198, 13.839, 22.299], [-8.521, 15.488, 25.874], [-7.136, 11.55, 25.874], [-5.752, 7.613, 25.874], [-11.29, 12.338, 25.874], [-9.905, 8.401, 25.874], [-14.059, 9.188, 25.874], [-12.674, 5.251, 25.874], [-9.444, 10.763, 29.376], [-8.06, 6.826, 29.376], [-6.675, 13.913, 29.376], [-12.213, 7.613, 29.376], [-10.828, 14.7, 29.376], [-14.982, 4.463, 29.376], [-13.598, 11.55, 29.376]]}, "structure_relaxed_by_DFT": {"cell_angstrom": [[0.0, 11.024, 0.0], [-9.691, -5.512, 0.0], [0.0, 0.0, 34.876]], "elements": ["O", "O", "O", "O", "O", "O", "O", "O", "Ta", "Ta", "Ta", "Ta", "Ta", "Ta", "Ta", "Ta", "O", "O", "O", "O", "O", "O", "O", "O", "O", "O", "O", "O", "O", "O", "O", "O", "O", "O", "O", "O", "O", "O", "O", "O", "Ta", "Ta", "Ta", "Ta", "Ta", "Ta", "Ta", "Ta", "O", "O", "O", "O", "O", "O", "O", "O", "O", "O", "O", "O", "O", "O", "O", "O", "Ta", "Ta", "Ta", "Ta", "Ta", "Ta", "Ta", "Ta", "O", "O", "O", "O", "O", "O", "O", "O", "O", "O", "O", "O", "O", "O", "O", "O", "O", "O", "O", "O", "O", "O", "O", "O", "Ta", "Ta", "Ta", "Ta", "Ta", "Ta", "Ta", "Ta", "O", "O", "O", "O", "O", "O", "O", "O", "Sr", "Sr", "Sr", "Sr", "Sr", "Sr", "Sr", "Sr", "Sr", "Sr", "Sr", "Sr", "Sr", "Sr", "Sr", "Sr", "Sr", "Sr", "Sr", "Sr", "Sr", "Sr", "Sr", "Sr", "Sr", "Sr", "Sr", "Sr"], "positions_angstrom": [[-4.699, 0.429, 5.5], [-4.699, 5.942, 5.5], [-9.545, -5.083, 5.5], [-9.545, 0.429, 5.5], [-0.143, 3.185, 5.5], [-0.143, 8.697, 5.5], [-4.989, -2.327, 5.5], [-4.989, 3.185, 5.5], [-3.766, 4.433, 6.303], [-3.766, -1.079, 6.303], [-8.612, -1.079, 6.303], [-8.612, 4.433, 6.303], [-1.078, 1.677, 6.302], [-1.078, 7.189, 6.302], [-5.924, 7.189, 6.302], [-5.924, 1.677, 6.302], [-2.555, 2.927, 6.341], [-2.555, 8.439, 6.341], [-7.401, -2.585, 6.341], [-7.401, 2.927, 6.341], [-2.287, 5.682, 6.339], [-2.287, 0.17, 6.339], [-7.133, 0.17, 6.339], [-7.133, 5.682, 6.339], [-4.359, 4.53, 8.094], [-4.359, -0.983, 8.094], [-9.205, -0.983, 8.094], [-9.205, 4.53, 8.094], [-0.487, 1.773, 8.094], [-0.487, 7.285, 8.094], [-5.333, 7.285, 8.094], [-5.333, 1.773, 8.094], [-2.145, 3.645, 9.439], [-2.145, 9.157, 9.439], [-6.991, -1.868, 9.439], [-6.991, 3.645, 9.439], [-2.701, 0.889, 9.439], [-2.701, 6.401, 9.439], [-7.547, 6.401, 9.439], [-7.547, 0.889, 9.439], [-1.196, 2.117, 9.828], [-1.196, 7.629, 9.828], [-6.042, -3.396, 9.828], [-6.042, 2.117, 9.828], [-3.649, 4.873, 9.827], [-3.649, -0.64, 9.827], [-8.495, -0.64, 9.827], [-8.495, 4.873, 9.827], [-0.35, 0.32, 10.637], [-0.35, 5.832, 10.637], [-5.196, 5.832, 10.637], [-5.196, 0.32, 10.637], [-4.496, 3.076, 10.637], [-4.496, -2.436, 10.637], [-9.341, -2.436, 10.637], [-9.341, 3.076, 10.637], [-2.07, 2.033, 11.747], [-2.07, 7.541, 11.748], [-6.923, -3.492, 11.74], [-6.922, 2.025, 11.75], [-2.767, 4.777, 11.744], [-2.768, -0.741, 11.735], [-7.62, -0.72, 11.747], [-7.623, 4.786, 11.755], [-1.212, 0.225, 12.497], [-1.208, 5.746, 12.515], [-6.07, 5.757, 12.558], [-6.066, 0.245, 12.558], [-3.63, 3.002, 12.543], [-3.625, 8.507, 12.547], [-8.48, -2.526, 12.503], [-8.469, 2.995, 12.542], [-0.263, 4.22, 12.993], [-0.265, 9.734, 12.99], [-5.098, -1.277, 12.974], [-5.113, 4.227, 12.975], [-4.582, 1.475, 12.966], [-4.588, 6.986, 12.976], [-9.425, -4.051, 12.975], [-9.424, 1.466, 12.989], [-2.954, 3.31, 14.36], [-2.925, 8.818, 14.348], [-7.643, -2.155, 14.233], [-7.731, 3.306, 14.33], [-2.046, 0.532, 14.234], [-2.01, 6.086, 14.261], [-6.752, 6.068, 14.369], [-6.706, 0.568, 14.386], [-4.667, 5.004, 16.319], [-4.683, -0.505, 16.446], [-9.484, -0.445, 16.07], [-9.48, 5.079, 16.205], [-0.166, 2.264, 15.789], [-0.226, 7.833, 16.178], [-5.046, 7.793, 16.286], [-4.995, 2.256, 16.452], [-3.469, 3.449, 16.145], [-3.526, 8.977, 16.116], [-8.398, -2.057, 15.912], [-8.392, 3.472, 16.062], [-1.303, 0.719, 15.914], [-1.319, 6.218, 15.979], [-6.156, 6.196, 16.144], [-6.158, 0.709, 16.171], [-2.461, 1.923, 16.884], [-2.587, 7.426, 16.933], [-7.512, -3.521, 16.92], [-7.505, 1.912, 16.986], [-2.206, 4.73, 16.903], [-2.21, -0.789, 16.913], [-7.176, -0.839, 16.944], [-7.144, 4.694, 17.019], [-8.67, 11.304, 18.571], [-8.549, 6.19, 18.641], [-6.206, 14.231, 18.7], [-13.131, 6.176, 18.627], [-10.921, 14.282, 18.606], [-15.64, 3.336, 18.534], [-13.213, 11.425, 18.624], [-9.097, 13.122, 22.208], [-7.76, 9.094, 22.241], [-6.271, 16.289, 22.179], [-11.816, 9.784, 21.968], [-10.528, 5.918, 22.248], [-14.758, 6.718, 22.24], [-13.234, 13.865, 22.135], [-8.607, 15.443, 25.689], [-7.222, 11.506, 25.689], [-5.838, 7.569, 25.689], [-11.376, 12.294, 25.689], [-9.991, 8.356, 25.689], [-14.145, 9.144, 25.689], [-12.76, 5.206, 25.689], [-9.53, 10.719, 29.191], [-8.145, 6.781, 29.191], [-6.761, 13.868, 29.191], [-12.299, 7.569, 29.191], [-10.914, 14.656, 29.191], [-15.068, 4.419, 29.191], [-13.683, 11.506, 29.191]]}, "work_of_adhesion_is_capped": "The calculated work to part is larger than the metal's own work of cohesion, so the work of adhesion is the latter. The work to part is the interface's, and a margin of under about 0.1 J/m² doesn't settle which would break first.", "notes_on_the_results": {"warnings": ["The first layer's atoms have moved sideways against one another by 0.9 Å in rms, so that layer has turned or rearranged under the rest of the film, and the results are for that structure. In PET-MAD this placing takes 1.29 J/m² to part, against a median of 1.27 for all 16.", "By PET-MAD's energies of known phases, these two would react, by 0.69 eV an atom. This is their contact before any new phase has grown."]}, "run_times": ["search of a film's placings with PET-MAD (140 atoms): 173 s on 16 vCPUs (AMD EPYC).", "r²SCAN+rVV10 relaxation of a slab, 5 runs (28 to 140 atoms): 29 to 1,455 s each on 16 vCPUs (AMD EPYC, Intel Xeon).", "r²SCAN+rVV10 levels of a slab (140 atoms): 124 s on 16 vCPUs (AMD EPYC)."]}